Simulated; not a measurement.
{"formula": "Au6Zn3Ga", "space_group": "P2_1/m", "property": "Bader charges", "method": {"name": "r²SCAN, with Bader's analysis of the density", "program": "our DFT code", "known_error": "In our tests on over 100 crystals, our DFT code's and VASP's mean charges of an element differed by 0.01 e in the median, and by about 0.3 e at most, in perchlorates, where our DFT code's match a calculation with all the electrons."}, "notes": ["Sites are numbered by element in the order of the structure's list, and are given only where an element's atoms differ by 0.05 e or more.", "A Bader charge is not an oxidation state: in a salt it's usually smaller, and in an alloy it also counts how the atoms share the space.", "Our own script averages the atoms' charges, and gives any maximum of the density on a bond between two like atoms of a non-metal or metalloid to those atoms.", "Electrons between the atoms, as in an electride, count as an atom's unless the density has a maximum there.", "The values leave out spin–orbit coupling."], "structure": {"cell": {"a": 7.969, "b": 4.492, "c": 9.902, "beta": 109.8}, "sites": [["Au", "2e", -0.0236, 0.25, 0.4098], ["Au", "2e", 0.2161, 0.25, 0.04], ["Au", "2e", 0.3063, 0.25, 0.3491], ["Au", "2e", 0.4599, 0.25, 0.6447], ["Au", "2e", 0.6113, 0.25, 0.1876], ["Au", "2e", 0.8892, 0.25, 0.8045], ["Zn", "2e", 0.17, 0.25, 0.7179], ["Zn", "2e", 0.7063, 0.25, 0.5032], ["Zn", "2e", 0.9233, 0.25, 0.1237], ["Ga", "2e", 0.587, 0.25, 0.9192]], "relaxed_in": "r²SCAN", "starting_structure": "a calculated one from the Alexandria database"}, "values": {"mean_charges_e": {"Au": -0.44, "Zn": 0.65, "Ga": 0.66}, "charges_of_unlike_sites_e": {"Au1": -0.47, "Au2": -0.47, "Au3": -0.27, "Au4": -0.44, "Au5": -0.56, "Au6": -0.41, "Zn1": 0.63, "Zn2": 0.69, "Zn3": 0.64}, "mean_basin_volumes_Å3": {"Au": 19.8, "Zn": 11.6, "Ga": 13.0}}, "ground_state": {"method": "r²SCAN", "program": "our DFT code", "energy_above_hull_meV_per_atom": 43, "magnetic_order": "none"}, "run_times": {"this_property": ["Our DFT code, r²SCAN single point with Bader charges (20 atoms, 280 k-points): 56 s on 16 vCPUs (Intel Xeon)."]}}